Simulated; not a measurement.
{"formula": "Ta4NbMn", "space_group": "P4/mmm", "property": "electric field gradients and quadrupole couplings", "method": {"name": "r²SCAN", "program": "dft", "known_error": "In our tests on 74 crystals, 83 quadrupole couplings of various elements lay typically 10% from the measured ones, and within 25% four times in five, though small ones can be far off."}, "notes": ["The gradients are for atoms at rest. Vzz is the tensor's principal value of largest size. A coupling is the size of eQVzz/h, for the isotope's tabulated quadrupole moment Q (Stone, IAEA, INDC(NDS)-0833, 2021). A site's number counts its element's sites in the structure's order.", "Spin–orbit coupling is left out, which can move the gradients at and beside Ta. In our tests it moved some heavy elements' by next to nothing, and Bi's in Bi₂Se₃ by over half."], "caution": "Some of these results are doubtful; see the notes after them.", "structure": {"cell": {"a": 3.18, "c": 9.93}, "sites": [["Ta", "2g", 0, 0, 0.3505], ["Ta", "2h", 0.5, 0.5, 0.1709], ["Nb", "1a", 0, 0, 0], ["Mn", "1d", 0.5, 0.5, 0.5]], "relaxed_in": "r²SCAN", "starting_structure": "a calculated one from the Alexandria database"}, "values": {"sites": {"Ta1": {"Vzz_1e21_V_per_m2": 1.01, "asymmetry": 0.0, "isotope": "181Ta", "quadrupole_coupling_size_MHz": 77.4, "highest_NQR_line_MHz": 16.6}, "Ta2": {"Vzz_1e21_V_per_m2": 6.47, "asymmetry": 0.0, "isotope": "181Ta", "quadrupole_coupling_size_MHz": 496, "highest_NQR_line_MHz": 106}, "Nb": {"Vzz_1e21_V_per_m2": 3.4, "asymmetry": 0.0, "Vzz_axis": "along c", "isotope": "93Nb", "quadrupole_coupling_size_MHz": 26.3, "highest_NQR_line_MHz": 4.38}, "Mn": {"Vzz_1e21_V_per_m2": -3.02, "asymmetry": 0.0, "isotope": "55Mn", "quadrupole_coupling_size_MHz": 24.1, "highest_NQR_line_MHz": 7.22}}}, "ground_state": {"method": "r²SCAN", "program": "dft", "energy_above_hull_meV_per_atom": 46, "magnetic_order": "none"}, "notes_on_the_results": {"notes": ["By Löwdin's projections, Nb's d orbitals hold 4.51 electrons, and dxy + dx²−y² − (dxz + dyz)/2 − dz² is +0.04, with z along the axis of Vzz. These counts move charge from anions to cations, so they compare only between sites with like neighbours, and to about 0.03 electron. A positive imbalance makes Vzz more positive, but uneven p orbitals, which aren't counted, often outweigh it.", "At Ta1, Ta2 and Mn, a coarser mesh of k-points may change the gradient by up to a quarter, or by 0.04 × 10²¹ V/m² where it is small."]}, "run_times": {"this_property": ["r²SCAN single point with electric field gradients (6 atoms, 3,888 k-points): 10 s on 16 vCPUs (AMD EPYC).", "r²SCAN single point with electric field gradients (6 atoms, 1,800 k-points): 15 s on 4 vCPUs (AMD EPYC).", "r²SCAN single point (6 atoms, 864 k-points): 12 s on 4 vCPUs (AMD EPYC).", "Together these used 4.5 vCPU-minutes."]}}